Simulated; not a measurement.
{"formula": "Mg3HfIn4", "space_group": "I4/mmm", "property": "optical response and colour of a metal", "method": {"name": "r²SCAN", "program": "dft", "known_error": "In our tests on 21 metals, its reflectance near 633 nm missed the measured one by 4 percentage points in the median, but by 19 to 28 in copper, TiN and AuAl₂, and in an earlier test by 38 in VN."}, "notes": ["The spectrum is that of independent particles, without local fields or spin–orbit coupling. The free electrons' damping isn't calculated, but taken as 0.1 eV. The transitions between bands are smeared by 0.1 eV, and their lifetimes, which would smooth peaks and dips, are left out.", "A reflectance is a flat surface's at normal incidence, and the colour is that of its mirror reflection in daylight. They and ε are means over polarisations. The film is free-standing and has that mean ε, and the sunlight is AM1.5G. The sphere is far smaller than the wavelength, and a value for a range is a mean over photon energy. The dip is the lowest clear local minimum from 390 to 750 nm, and its place is only rough.", "The lowest plasmon is taken as the first energy at which ε₁ rises through zero with an ε₂ under 2, or under 5 if that zero is sharp. The strongest peak of energy loss can lie far higher. Over 8 eV ε₁ often grazes zero, so the plasmon can be many eV wide, and another zero could have counted. Its energy hasn't been tested against measurement."], "values": {"unscreened_plasma_energy_of_free_electrons_eV": 4.9, "least_unscreened_plasma_energy_over_polarisations_eV": 4.77, "polarisation_of_plasmon_and_onset": "none, as they are those of the mean ε", "lowest_plasmon_eV": 12.28, "interband_onset_eV": null, "reflectance_percent": {"450 nm": 70, "550 nm": 67, "633 nm": 65, "650 nm": 65}, "permittivity_at_633_nm": {"ε1": -5.9, "ε2": 33}, "dip_in_reflectance": {"wavelength_nm": 660, "reflectance_percent": 65}, "interband_ε2": {"0.5 eV": 84, "0.75 eV": 68, "1 eV": 52, "1.25 eV": 42, "1.5 eV": 37, "2 eV": 32, "3 eV": 18, "5 eV": 3.6}, "plasmonic_quality_−ε1/ε2_at_633_nm": 0.18, "colour_CIELAB": {"L*": 86, "a*": 0, "b*": -2, "C*": 2}, "sunlight_absorbed_by_an_opaque_piece_percent": 31, "daylight_through_a_10_nm_film_percent": 13, "width_of_hyperbolic_range_eV": 0.0, "absorption_of_a_small_sphere_in_water_um2_per_um3": {"400 to 700 nm": 9.7, "700 to 1350 nm": 3.5}, "mean_interband_ε2_from_800_to_2500_nm": 55}, "structure": {"cell": {"a": 4.486, "c": 17.437}, "sites": [["Mg", "2a", 0, 0, 0], ["Mg", "4e", 0, 0, 0.2525], ["Hf", "2b", 0, 0, 0.5], ["In", "8g", 0, 0.5, 0.1233]], "relaxed_in": "r²SCAN", "starting_structure": "a calculated one from the Alexandria database"}, "ground_state": {"method": "r²SCAN", "program": "dft", "energy_above_hull_meV_per_atom": 55, "magnetic_order": "none"}, "notes_on_the_results": {"notes": ["The free electrons' plasma energy is 4.90 eV (4.8 across c and 5.2 along c). With the transitions between bands, the lowest plasmon lies at 12.28 eV, where the mean ε₁ rises through zero and ε₂, with the free electrons' part, is 0.17.", "The mean ε₂ of the transitions between bands is already over 1 at 0.3 eV, the lowest energy that is looked at, so no onset is given. A clear window, in which it stays under 1 just above the plasmon, is looked for only where the plasmon lies under 5 eV.", "At 633 nm, depending on the polarisation, it reflects 64% across c and 69% along c, a contrast of 5 points.", "The absorption of a small sphere of it in water has no strong, clear peak between 0.5 and 5 eV, but rises to 66 μm² per μm³ by 5 eV. The sphere's plasmon needs ε₁ near −3.5 and a small ε₂.", "The remaining notes are on the crystal's structure and ground state.", "The crystal's relaxation began in space group C2/m with 8 atoms in the primitive cell, and ended within 0.03 Å of the higher symmetry of space group I4/mmm."]}, "run_times": {"this_property": ["r²SCAN single point with independent-particle optics (8 atoms, 384 k-points, 111 bands, k·p interpolation between the k-points): 2.4 min on 4 vCPUs (AMD EPYC)."]}}